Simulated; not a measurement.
{"step": "SiH2I2* → SiHI2* + H*", "covered_by": "Si*, 18 in the cell, or 15.6 a nm²", "face": "NiSi₂(111)", "about": "Part of a network of reactions for the thermal atomic layer deposition of NiSi2 on itself. The slab was cut from the crystal at rev-vdW-DF2's lattice (a = 5.437 Å), and is 10.9 Å thick, with its lowest 50% of atoms held and Si outermost. In rev-vdW-DF2 it had the lowest surface energy of 18 endings of 9 low-index faces that aren't polar, each in its smallest cell, at chemical potentials midway between those of the film's equilibria with its two neighbouring solids. In rev-vdW-DF2's tests of this slab with Cl, CO and an adatom, a finer k-mesh than the energies' moved an energy of adsorption by up to 0.02 eV (2.5%), a wider cell (where the site was the same) by 0.009 eV (1.1%), and more held layers by 0.01 eV (1.2%), where the percentages are of those energies' mean size.", "method": "Plane-wave PAW DFT in our DFT code. rev-vdW-DF2 made the structures and vibrations, from starts that learned potentials proposed, and r²SCAN+rVV10, optB88-vdW and RPBE are single points on those structures. optB88-vdW is close kin to rev-vdW-DF2, so their agreement shows little. RPBE has no dispersion, so it binds large fragments too weakly, to the slab and to each other. A star marks what is adsorbed. Energies are electronic, with no zero-point energy unless they say so. PET-MAD ran with D3 dispersion. The slab is Ni36Si72, with its lowest 54 atoms held, in a cell of 1.15 nm² by 32.5 Å, with a dipole correction. Its k-mesh is 2×2 shifted for structures and 3×3 shifted for energies, which are extrapolated from a Gaussian smearing of 0.2 eV. Each energy had a search for lower electronic states. rev-vdW-DF2's also tested for a magnet, and the other methods have spin only where it found one. In a bond or a structure the slab's atoms are marked (s) and the layer's (l), and z is from the slab's highest atom under the layer alone. Atoms count as bonded within 1.22 times the sum of their covalent radii plus 0.1 Å, and hollows of different stacking aren't told apart. Wavenumbers are with the slab held still, so by the reduced mass the stretch of a bond to one of its atoms is too low, by up to about half where that atom is much the lighter. The layer is held still too, so the stretch of a heavy atom's bond to one of its light atoms can be several times too low. The layer serves as the surface. Its atoms stay near their places in the lowest arrangement found in which all touch the slab, and none of the slab's moves by over about 1.8 Å. Each energy is taken against that layer alone. Whatever the equation names is added to the whole layer. Whether such a layer would form, or last at a process's temperature, isn't tested here. Each reactant and product is at its lowest found, in a cell of its own with the whole layer. But SiH2I2* was sought by landing the free molecule, so a lower form may lie behind a barrier. A path may pass through such a form, and the values still count from the given one.", "the_layer_alone_in_rev-vdW-DF2": {"copies_by_their_bonds": {"Si to 1 Ni and 3 Si": 9, "Si to 1 Si": 9}, "contacts_of_bonding_length_between_copies": {"Si–Si": 27}}, "search": "The learned potential PET-MAD began 36 scans and 80 guesses with the bonds half made, and refined the lowest. DFT tried 3 of its lowest paths, and a lower one may exist. Moves between sites are taken to be faster than the step.", "known_errors": ["Against 15 barriers of small molecules on Ru, Rh, Ir and NiAl, derived from measurements (three are those of functionals that match molecular beams, one of them RPBE), the mean absolute error was 0.41 eV (46% of the mean size) in rev-vdW-DF2, 0.50 (55%) in r²SCAN+rVV10, 0.35 (39%) in optB88-vdW and 0.16 (18%) in RPBE. On average rev-vdW-DF2 put the 7 from the gas 0.56 eV (77%) too low, the 5 splittings on the surface 0.29 eV (31%) too low and the 3 recombinations 0.28 eV (22%) too high. In rev-vdW-DF2, 29 differences between them of over 0.2 eV (0.87 on average) were 58% off, and 86% had the right sign. So rev-vdW-DF2 missed our pass mark (0.2 eV and 25%, with differences under 50% off and 85% right in sign). RPBE met it. Trends between faces are barely tested. No measured case had a halogen, a precursor or a large ligand, or was on Mo or a silicide.", "That check is of clean faces. Among spectators only two values were checked, water's binding among O on Ru and CO's barrier to burning among O on Rh (with 0.44 of a layer, against the measured 0.5), and the mean absolute error was 0.18 eV (20% of the mean size) in rev-vdW-DF2, 0.33 (37%) in r²SCAN+rVV10, 0.18 (21%) in optB88-vdW and 0.27 (30%) in RPBE. These are too few for a pass.", "A lower arrangement may exist. A fragment that is no step's reactant has seldom had such a start.", "Of 161 random states and tops on covered faces, a search twice as long from another seed found one lower by over 0.1 eV for 29 (18%), by 1.12 eV at most, and only a higher one for 25. It found one for 1 of the 2 that had none.", "In 14 random cases with no spin in the narrower cells, VASP's r²SCAN+rVV10 gave the saddles' heights over their two ends within 0.008 eV of this program's on average (1.0% of their mean size), and 0.04 eV at worst."], "outcome": "On the lowest proposed path DFT couldn't converge this step's saddle, so the barrier is only an estimate, which may be too high or too low. The top is no stationary point: DFT relaxed it with its reacting coordinates held where PET-MAD's path was highest, and with springs on any other bond within the adsorbate that was about to part. Its distances from the slab were held too, as a first relaxation slid away from that point or was otherwise unsound. ", "top_above_the_reactants_eV": {"clean": {"r²SCAN+rVV10": 0.77, "optB88-vdW": 0.71, "RPBE": 0.76}}, "top_above_the_free_molecule_eV": {"clean": {"r²SCAN+rVV10": 0.23, "optB88-vdW": 0.06, "RPBE": 1.01}}, "top_above_the_products_eV": {"clean": {"r²SCAN+rVV10": 1.84, "optB88-vdW": 1.58, "RPBE": 1.54}}, "reaction_energy_eV": {"covered": {"rev-vdW-DF2": -1.0, "r²SCAN+rVV10": -1.09, "optB88-vdW": -1.2, "RPBE": -0.88, "range": "0.32 eV, 31% of their mean size (0.20 eV without RPBE)", "signs": "agree"}, "clean": {"rev-vdW-DF2": -0.88, "r²SCAN+rVV10": -1.07, "optB88-vdW": -0.87, "RPBE": -0.78}}, "in_rev-vdW-DF2": {"apart": {"SiH2I2*": "no bond to the slab", "H*": "H to 1 Si", "SiHI2*": "Si to 1 Si"}, "at_the_top": {"bonds_to_the_slab_Å": {"Si2–Si(l)": [2.47], "H3–Si(l)": [1.83]}, "own_bonds_Å": {"I1–Si2": 2.58, "Si2–H3": 1.69, "Si2–H4": 1.5, "Si2–I5": 2.54}, "bader_charge_e": -0.37, "bader_charges_e": {"I1": -0.42, "Si2": 1.61, "H3": -0.5, "H4": -0.61, "I5": -0.46}, "work_function_eV": {"the_layer_alone": 4.77, "with_it": 5.09}, "wavenumbers_cm-1": "7 14 17 28 39 84 223 281 316 606 633 739 838 898 2041"}}, "notes": ["SiH2I2* is taken as it lands from the gas, with no full bond from its Si to the slab. A form with one may be much lower, and may be the one in which it lands on another face.", "The two faces' tops are bound in unlike ways, so their difference includes a change of path.", "In RPBE the reactant lies above the free molecule at this structure, so barriers and rates from that state mean little there."], "doubts": ["Some of these results are doubtful; see the notes after them."], "notes_on_the_results": {"doubts": ["SiHI2* moves an atom of the slab or the layer by 1.31 Å, so it doesn't simply lie on the face as that was cut."]}, "run_times": ["a search for a fragment's layers with the learned potential PET-MAD (129 atoms): 3,088 s on 16 vCPUs (AMD EPYC).", "anneals by molecular dynamics, and relaxations with a learned potential, and not DFT (126 atoms): 99 s on one shared H100.", "relaxations with a learned potential, and not DFT (126 atoms): 1 s on one shared H100.", "rev-vdW-DF2 relaxation of a slab in our DFT code, 2 runs (126 atoms): 89 to 148 s each on 16 vCPUs (AMD EPYC, Intel Xeon).", "rev-vdW-DF2 single point on a slab in our DFT code, with a search for lower electronic states, 4 runs (126 to 131 atoms): 61 to 1,259 s each on 16 vCPUs (AMD EPYC, Intel Xeon).", "a search for a fragment's poses with the learned potential PET-MAD (131 atoms): 773 s on 16 vCPUs (AMD EPYC).", "a search for a step's saddles with the learned potential PET-MAD (131 atoms): 6,115 s on 16 vCPUs (Intel Xeon).", "rev-vdW-DF2 search for a saddle and its ends in our DFT code, with the learned potential PET-MAD choosing the steps (131 atoms): 14,610 s on 16 vCPUs (Intel Xeon).", "r²SCAN+rVV10 single point on a slab in our DFT code, with a search for lower electronic states, 2 runs (126 to 131 atoms): 257 to 655 s each on 16 vCPUs (AMD EPYC, Intel Xeon).", "optB88-vdW single point on a slab in our DFT code, with a search for lower electronic states, 2 runs (126 to 131 atoms): 109 to 178 s each on 16 vCPUs (Intel Xeon).", "RPBE single point on a slab in our DFT code, with a search for lower electronic states, 2 runs (126 to 131 atoms): 45 to 134 s each on 16 vCPUs (AMD EPYC, Intel Xeon).", "rev-vdW-DF2 relaxation of a held top in our DFT code, with the learned potential PET-MAD choosing the steps (131 atoms): 117 s on 16 vCPUs (AMD EPYC).", "rev-vdW-DF2 force constants of an adsorbate by finite differences in our DFT code (131 atoms): 1,691 s on 16 vCPUs (Intel Xeon)."]}